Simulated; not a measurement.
{"material": "amorphous Zr₆₁Ti₃₉ oxide", "nominal_atomic_percent": {"O": 66.67, "Ti": 13.0, "Zr": 20.33}, "how_its_cells_were_made": "The learned potential PET-MAD-S 1.6 cooled 6 melts of about 100 atoms (starting temperature 3600 to 4300 K) at 78 to 94 K/ps, with its pressure corrected to DFT's, to 45% of their starting temperature, and then to 300 K in a few ps. VASP, in r²SCAN+rVV10 without spin, then relaxed each glass's atoms and volume at 0 K. Springs kept the hot anions from pairing. So fast a quench leaves more disorder than a real glass has, and the composition may really crystallise or unmix.", "cell": "Number 5 of 6. One cell's values scatter about the glass's.", "atoms_in_the_cell": {"O": 66, "Ti": 13, "Zr": 20}, "structure": {"method": "A learned potential's quench, last relaxed in r²SCAN+rVV10 by our DFT code.", "cubic_cell_side_angstrom": 10.444, "positions_angstrom": {"O": [[1.41, 1.32, 6.44], [3.44, 10.25, 6.73], [1.09, 9.4, 7.63], [4.82, 7.16, 3.68], [6.67, 7.92, 9.37], [7.08, 8.8, 6.84], [3.51, 8.51, 1.72], [1.69, 9.47, 4.16], [1.71, 6.12, 7.79], [8.33, 3.06, 6.73], [2.21, 6.22, 3.85], [6.25, 5.26, 8.86], [5.4, 3.01, 9.45], [5.22, 10.15, 0.68], [3.75, 0.43, 2.99], [6.87, 1.14, 9.89], [5.68, 3.84, 6.82], [3.88, 7.74, 8.81], [9.36, 6.45, 0.89], [8.62, 9.81, 10.0], [7.82, 5.83, 6.04], [10.41, 0.72, 3.3], [8.73, 5.39, 3.34], [4.42, 4.63, 3.87], [1.94, 6.32, 1.26], [5.32, 9.87, 8.62], [0.79, 9.36, 1.31], [7.58, 3.95, 0.3], [6.51, 5.48, 2.05], [8.83, 8.9, 1.88], [0.42, 6.95, 5.92], [5.49, 6.71, 6.61], [6.48, 1.53, 7.5], [5.27, 9.37, 5.04], [6.85, 10.17, 3.13], [3.7, 1.77, 0.6], [7.19, 7.57, 4.22], [4.52, 6.52, 0.39], [6.97, 3.81, 4.53], [1.28, 1.86, 9.01], [3.34, 4.46, 9.26], [0.14, 4.09, 6.8], [1.76, 3.87, 2.18], [2.95, 10.21, 9.67], [3.91, 4.24, 1.33], [8.21, 1.5, 1.98], [7.41, 0.91, 5.2], [5.91, 2.76, 2.15], [0.47, 4.58, 4.42], [9.0, 9.56, 4.41], [6.35, 8.21, 1.48], [9.25, 2.79, 9.27], [1.09, 7.74, 9.58], [9.81, 3.81, 1.67], [0.85, 4.63, 10.01], [3.01, 7.77, 5.97], [8.71, 5.21, 8.7], [9.19, 2.7, 3.96], [2.95, 4.11, 6.49], [3.73, 1.81, 8.18], [9.26, 7.78, 8.38], [2.1, 2.25, 3.99], [9.14, 0.52, 7.45], [4.68, 1.94, 4.96], [1.28, 1.6, 1.37], [0.07, 7.47, 3.34]], "Ti": [[6.3, 2.34, 5.76], [1.7, 7.69, 4.8], [0.6, 2.52, 2.92], [10.43, 9.27, 3.03], [1.49, 5.09, 6.19], [4.91, 1.1, 9.62], [7.2, 9.26, 5.03], [8.55, 0.89, 3.73], [0.54, 7.71, 7.71], [5.14, 8.35, 10.18], [9.49, 4.42, 10.16], [2.21, 0.41, 8.06], [4.12, 3.55, 7.82]], "Zr": [[2.12, 3.12, 0.22], [3.68, 6.09, 2.4], [5.61, 4.7, 0.27], [2.65, 10.35, 1.19], [4.12, 2.82, 2.93], [7.76, 3.61, 2.41], [5.9, 5.75, 4.92], [7.54, 10.27, 8.28], [2.83, 0.67, 5.0], [9.02, 4.39, 5.3], [2.58, 6.35, 9.7], [10.25, 2.13, 7.55], [0.45, 5.56, 2.55], [4.64, 8.57, 6.99], [9.87, 8.3, 0.06], [5.04, 9.11, 2.95], [7.86, 7.02, 2.37], [7.43, 6.63, 7.89], [7.33, 10.35, 1.08], [7.29, 3.28, 8.56]]}}, "density": {"method": "The volume that VASP's r²SCAN+rVV10 gave after the learned potential's quench.", "known_error": "It was 4% from the measured density (root mean square) in 45 oxide glasses and dense films.", "g_per_cm3": 5.11}, "thermal_conductivity": {"method": "Calculated by the harmonic theory of Allen and Feldman, in r²SCAN+rVV10 without spin, by our plane-wave PAW DFT code. That relaxed the cell's atoms again at its volume, to 0.003 eV/Å, and found its force constants by perturbation theory, at 500 eV and Γ. They were interpolated to 4×4×4 wavevectors, with the long-ranged forces of the Born charges. A mode's diffusivity sums its couplings to the others by the heat flux, and we gave that sum's delta function a Gaussian's standard deviation of 1.2 meV, which is four spacings of the lower half of the modes. The modes have Bose–Einstein statistics, and the structure is frozen at every temperature. Anharmonicity, the long free paths of sound waves, any electrons' heat and a film's interfaces are left out.", "known_error": "It usually reads low, and it failed its check on films. For about 55 bulk oxide glasses at room temperature, it gave a median 0.8 of the measured value, and 0.65 to 1.1 for eight in ten. About a quarter of those were measured as diffusivities, which we multiplied by our own heat capacities. For 19 oxide and nitride films the median was 0.8 too, but that range was 0.5 to 1.6, and it predicted the changes between one laboratory's films no better than assuming none. In–Zn and In–Ga–Zn oxides read 0.45 to 0.75, and no oxide of Hf or Zr could be checked. Other temperatures are nearly unchecked, and the cold values can be much lower still, as Si₃N₄'s was at 100 K.", "at_300_k_w_per_m_k": 1.14, "along_x_y_and_z_at_300_k_w_per_m_k": [1.13, 1.16, 1.12], "by_temperature_w_per_m_k": {"100 K": 0.509, "150 K": 0.75, "200 K": 0.925, "250 K": 1.05, "300 K": 1.14, "400 K": 1.25, "500 K": 1.31, "600 K": 1.34}}, "dielectric_response": {"method": "Perturbation theory in r²SCAN+rVV10 by our DFT code, on a shifted 2×2×2 mesh, with the ions' part from the harmonic modes at Γ. One soft mode can dominate that part in a cell.", "known_error": "These weren't themselves checked against measurements. In 356 oxide cells both constants were a median 2% above those of a method in VASP, whose static constant erred by about 25% against measured oxides. That one was 1.6 to 1.8 times too high for five of nine films with much La or Zr, and only 0.4 to 0.6 of the four highest measured constants, those of Nb₂O₅, SrTa₂O₆, LaLuO₃ and a bismuth borate.", "electronic_dielectric_constant": 5.33, "static_dielectric_constant": 30.1, "mean_born_charges_e": {"O": -2.65, "Ti": 5.1, "Zr": 5.41}}, "run_times": ["r²SCAN+rVV10 relaxation, perturbation theory with a field and Allen–Feldman sums in our DFT code (99 atoms): 488 s on 16 vCPUs (AMD EPYC)."]}